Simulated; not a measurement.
{"title": "On bare hexagonal La₂O₃(0001), one La atom takes 2 OCH₃", "sort": "removal by an acid", "process": "A model of a step in thermal atomic layer etching. Materials and reagents are varied systematically, so this pair needn't be a known or workable etch.", "surface": "bare hexagonal La₂O₃(0001). The reacting atom is one of the top La atoms, chosen for its low coordination. It starts with 6 O as neighbours.", "notation": "Each energy is that of its equation's right side less the left, so it's negative where energy is released. What isn't in square brackets is a gas.", "series": [{"series": "On oxides, a metal atom takes 2 OCH₃", "what_changes": "the surface", "here": "bare hexagonal La₂O₃(0001)"}, {"series": "On bare hexagonal La₂O₃(0001), one La atom takes 2 of an anionic ligand", "what_changes": "the ligand", "here": "OCH₃"}, {"series": "On bare hexagonal La₂O₃(0001), one La atom takes one OCH₃ after another", "what_changes": "their number", "here": 2}], "method": {"slab": "The slab was cut from the bulk crystal, with 2 layers of five planes, of which the lowest is held. Its back is bare and relaxed. For this record DFT relaxed all but the 45 held atoms of the slab's 90 (La₃₆O₅₄), in a periodic cell of 11.79 by 11.79 Å at 120° (1.20 nm²) that is 30 Å high.", "dft": "Plane-wave PAW DFT in our DFT code, with a cutoff of 570 eV (around which the plane waves fade out), a 2×2 mesh of k-points shifted from Γ by 0.5 and 0.5 of a step, Gaussian smearing of 0.02 eV and a dipole correction. Each gas is one molecule in a box, at the same cutoff. Structures were converged on r²SCAN+rVV10's own forces, to 0.03 eV/Å unless a doubt says otherwise, by our optimiser, in which a learned potential only chooses the next point. Each energy is then a single point with a search for lower electronic states, magnetic ones included. The values in HSE06-D3(BJ), rev-vdW-DF2, RPBE and ωB97M-V are such single points on r²SCAN+rVV10's structures, and not those methods' own minima or saddles. RPBE has no dispersion term, so can put a state that dispersion binds, as it does a large adsorbed molecule, far too high.", "search": "Each changed surface was searched with the potential PET-MAD-S 1.6, learned from r²SCAN without spin, with D3(BJ) added, in 432 relaxations from random starts, short hot dynamics, ligands placed anew, hops of anions and hops of protons. Only forms in which every ligand is whole and bonded to the reacting atom, and no other metal atom has moved by over 1.6 Å, were counted. Those counts include a deeper search, from new starts and with more moves of anions, for the surface with 1 OCH₃ on its La atom and 1 H on its O atoms and the surface with 2 OCH₃ on its La atom and 2 H on its O atoms. Molecules' shapes and spins were searched with the learned potential OrbMol-v2. DFT relaxed the lowest one or few of each, and its own lowest is given. A lower form may exist."}, "known_errors": ["This sort missed our check against whether acetylacetone etches oxide powders continuously, a little or not at all, which tests only an order. Over 9 cases, the energy of an atom's whole removal from one flat face in r²SCAN+rVV10 put 7 of 20 like pairs (35%) in the measured order, where the mark was 75% and chance gives 50%. So these energies alone don't tell which oxides an acid etches. No other acid was tested. Split afterwards, 4 of 6 pairs of one valence were right, but only 3 of the other 14. The likely reason is that these energies lack the entropy of the gas that is used up, and so favour a metal that takes more ligands.", "A search with twice the effort and another seed led DFT to a form of one of the changed surfaces over 0.1 eV lower in 11 of 46 repeated cases (by up to 1.33 eV). Those repeats were made without any deeper search. On halides, slabs with 1.5 to 2.1 times the atoms changed 12 cases' energies by 0.076 eV on average (2.1% of their mean size), and by at most 0.22. VASP, on the same structures and where it found the same total moments, changed 26 cases' energies by 0.035 eV on average (1.3% of their mean size), and by at most 0.18. A finer k-mesh changed 24 cases' energies by 0.007 eV on average (0.2% of their mean size), and by at most 0.08.", "With two or more ligands on the atom, one search alone can miss a far lower form. ", "Molecules and crystals passed our check of the changes between like cases, against measured or tabulated enthalpies, which include the vibrations that these energies lack. r²SCAN+rVV10's mean errors, with their shares of the enthalpies' mean size, were 0.17 eV (5%) for 19 sublimations of halides, 0.10 eV (9%) for 13 gaseous dimers and adducts, 0.31 eV (33%) for 9 gas reactions that each exchange two to four F for Cl (half of it from InF₃ alone) and 0.33 eV (35%) for 4 reactions that form gaseous acetylacetonates. In the first two groups its values mostly lie above the enthalpies. On r²SCAN+rVV10's structures the four shares were 4, 8, 50 and 52% in HSE06-D3(BJ); 11, 10, 39 and 46% in rev-vdW-DF2; 43, 42, 41 and 53% in RPBE; 4, 5, 35 and 24% in ωB97M-V.", "Energies are electronic ones, extrapolated to no smearing, with no zero-point, thermal or entropy terms and no spin–orbit coupling. They hold for this slab and coverage, and the slab's size wasn't varied for this case.", "These are differences between minima. No barrier was calculated, nor any decomposition of the ligands, and each gas is the one written molecule, though some would condense or form larger ones."], "values": [{"quantity": "energy to take up the last ligand from its acid", "definition": "[the surface with 1 OCH₃ on its La atom and 1 H on its O atoms] + CH₃OH → [the surface with 2 OCH₃ on its La atom and 2 H on its O atoms]", "eV": {"r²SCAN+rVV10": -1.41, "HSE06-D3(BJ)": -1.36, "rev-vdW-DF2": -1.2, "RPBE": -0.42, "ωB97M-V": -1.43}, "agreement": "The 4 methods with dispersion agree on the sign, and span 0.23 eV, or 16% of r²SCAN+rVV10's value. RPBE, without dispersion, has the same sign as r²SCAN+rVV10."}], "states": {"about": "All of these are r²SCAN+rVV10's, unless a key names another method. An atom's number is its place in the cell, and a bonded neighbour is any atom within about 1.3 times the sum of the covalent radii. A slab's gap and edges are those of the whole thin slab at its k-points, surface states and underside included, so they aren't the material's own. Those points omit Γ, so they can overstate even the slab's gap, and serve only to compare states. The dipole is the whole cell's, and is positive where its positive end is on top. Numbers differ from state to state. Positions are those of the reacting atom, its ligands and their bonded neighbours, or of the atoms around a vacancy, with the vacuum along +z.", "each": [{"state": "the starting surface", "formula": "La₃₆O₅₄", "bonded_neighbours_Å": {"La78": "O87 2.35, O90 2.35, O86 2.35, O69 2.72, O70 2.72, O72 2.72"}, "bonds_that_tie_it_to_the_surface_Å": {"La78": [2.35, 2.35, 2.35, 2.72, 2.72, 2.72]}, "bader_charges_e": {"La78": 2.09}, "gap_eV": {"r²SCAN+rVV10": 4.45, "HSE06-D3(BJ)": 5.39}, "band_edges_from_the_vacuum_eV": {"r²SCAN+rVV10": {"highest_filled": -5.74, "lowest_empty": -1.29}, "HSE06-D3(BJ)": {"highest_filled": -6.37, "lowest_empty": -0.98}}, "dipole_e_Å": 0.01, "positions_Å": "O69 0.00 6.80 14.16; O70 1.96 10.20 14.16; O72 3.92 6.80 14.16; La78 1.96 7.94 15.67; O86 1.96 5.67 16.27; O87 0.00 9.07 16.27; O90 3.92 9.07 16.27"}, {"state": "the surface with 1 OCH₃ on its La atom and 1 H on its O atoms", "formula": "La₃₆CH₄O₅₅", "other_starts_relaxed_by_dft_lie_higher_by_eV": [0.02, 0.02, 0.02], "bonded_neighbours_Å": {"La78": "O86 2.30, O90 2.35, O92 2.47, O87 2.61, O72 2.65, O69 2.70, O70 3.05", "H91": "O87 0.96"}, "bonds_that_tie_it_to_the_surface_Å": {"La78": [2.3, 2.35, 2.61, 2.65, 2.7, 3.05]}, "ligands'_bonds_to_metal_atoms_Å": ["OCH₃: O92–La78 2.47, O92–La81 2.50"], "rise_from_its_starting_place_Å": 0.07, "bader_charges_e": {"La78": 2.12, "O92": -1.25, "sum over the ligands": -0.76}, "gap_eV": {"r²SCAN+rVV10": 4.22, "HSE06-D3(BJ)": 5.0}, "dipole_e_Å": 0.15}, {"state": "the surface with 2 OCH₃ on its La atom and 2 H on its O atoms", "formula": "La₃₆C₂H₈O₅₆", "other_starts_relaxed_by_dft_lie_higher_by_eV": [0.0, 0.02, 0.09], "bonded_neighbours_Å": {"La78": "8 O at 2.35 to 3.06", "H91": "O87 0.97", "H102": "O82 0.96"}, "bonds_that_tie_it_to_the_surface_Å": {"La78": [2.35, 2.35, 2.68, 2.8, 2.92, 3.06]}, "ligands'_bonds_to_metal_atoms_Å": ["OCH₃: O92–La78 2.44, O92–La81 2.48", "OCH₃: O97–La76 3.04, O97–La78 2.49, O97–La79 2.65, C98–La79 2.95"], "rise_from_its_starting_place_Å": 0.19, "bader_charges_e": {"La78": 2.13, "O92": -1.25, "O97": -1.25, "sum over the ligands": -1.5}, "gap_eV": {"r²SCAN+rVV10": 4.23, "HSE06-D3(BJ)": 5.04}, "band_edges_from_the_vacuum_eV": {"r²SCAN+rVV10": {"highest_filled": -5.31, "lowest_empty": -1.08}, "HSE06-D3(BJ)": {"highest_filled": -5.94, "lowest_empty": -0.91}}, "dipole_e_Å": 0.19, "positions_Å": "O69 -0.05 6.81 14.24; O70 1.66 10.43 14.22; O72 3.86 6.46 14.16; La76 0.05 11.42 15.77; La78 2.14 7.89 15.85; La79 3.73 11.36 15.69; La81 5.92 7.85 15.75; O82 5.84 12.45 16.75; O86 1.85 5.62 16.38; O87 -0.16 9.00 16.67; O90 4.03 9.12 15.19; H91 0.40 9.25 17.42; O92 4.04 7.32 17.28; C93 4.04 6.57 18.46; H94 4.12 7.22 19.35; H95 3.11 5.99 18.57; H96 4.89 5.87 18.49; O97 2.20 9.92 17.30; C98 3.07 10.24 18.33; H99 3.08 11.33 18.53; H100 2.82 9.76 19.28; H101 4.12 9.92 18.12; H102 5.83 12.49 17.71"}, {"state": "CH₃OH", "formula": "CH₄O", "bonded_neighbours_Å": {"H1": "O2 0.96"}, "bader_charges_e": {"H1": 0.56, "O2": -1.11}}]}, "run_times": ["r²SCAN+rVV10 relaxation in our DFT code, with the learned potential PET-MAD choosing the steps, 9 runs (90 to 102 atoms): 78 to 581 s each on 16 vCPUs (AMD EPYC, Intel Xeon).", "r²SCAN+rVV10 single point in our DFT code, with a search for lower electronic states, 9 runs (90 to 102 atoms): 175 to 947 s each on 16 vCPUs (AMD EPYC, Intel Xeon).", "search for low forms with the learned potential PET-MAD and D3(BJ), 6 runs (92 to 102 atoms): 819 to 3,362 s each on 16 vCPUs (AMD EPYC, Intel Xeon).", "search for low forms with the learned potential PET-MAD and D3(BJ) (90 atoms): 1,950 s on 32 vCPUs (AMD EPYC).", "rev-vdW-DF2 single point in our DFT code, with a search for lower electronic states, 3 runs (90 to 102 atoms): 117 to 245 s each on 16 vCPUs (AMD EPYC).", "RPBE single point in our DFT code, with a search for lower electronic states, 3 runs (90 to 102 atoms): 113 to 213 s each on 16 vCPUs (AMD EPYC).", "HSE06-D3(BJ) single point in our DFT code, with a search for lower electronic states (90 atoms): 36 s on one H200.", "ωB97M-V single point in our DFT code, with a search for lower electronic states (90 atoms): 90 s on one H200.", "a run of our DFT code that needed more memory, 2 runs (96 atoms): 655 to 1,532 s each on 16 vCPUs (AMD EPYC).", "HSE06-D3(BJ) single point in our DFT code, with a search for lower electronic states, 2 runs (96 to 102 atoms): 39 to 41 s each on one H100.", "ωB97M-V single point in our DFT code, with a search for lower electronic states, 2 runs (96 to 102 atoms): 91 to 93 s each on one H100.", "search for a molecule's low forms with the learned potential OrbMol-v2 (6 atoms): 9 s on 8 vCPUs (Intel Xeon).", "r²SCAN+rVV10 relaxation of a molecule in our DFT code, with the learned potential OrbMol-v2 choosing the steps (6 atoms): 14 s on 16 vCPUs (AMD EPYC).", "r²SCAN+rVV10 single point of a molecule in our DFT code, with a search for lower electronic states (6 atoms): 38 s on 8 vCPUs (AMD EPYC).", "rev-vdW-DF2 single point of a molecule in our DFT code, with a search for lower electronic states (6 atoms): 20 s on 8 vCPUs (AMD EPYC).", "RPBE single point of a molecule in our DFT code, with a search for lower electronic states (6 atoms): 15 s on 8 vCPUs (AMD EPYC).", "HSE06-D3(BJ) single point of a molecule in our DFT code, with a search for lower electronic states (6 atoms): 24 s on 8 vCPUs (AMD EPYC).", "ωB97M-V single point of a molecule in our DFT code, with a search for lower electronic states (6 atoms): 80 s on 8 vCPUs (AMD EPYC)."]}